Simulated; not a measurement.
{"material": "HfO2 with Ni on 6.25% of the cation sites and compensating vacancies on 3.12% of the O sites, stress-free", "series": ["HfO2 with 2 X on cation sites and 2 anion vacancies, in a cell of 32 formula units, stress-free: the element X changes", "Fluorite oxides with 2 Ni on cation sites and 2 anion vacancies, in a cell of 32 formula units, stress-free: the host changes", "HfO2 with n Ni on cation sites and n anion vacancies, in a cell of 32 formula units, stress-free: the number n changes"], "method": "Plane-wave PAW DFT in our DFT code, with static nuclei, in a neutral periodic cell of 32 formula units, Hf30Ni2O62. Structures were searched with the learned potential PET-MAD, which also proposed the steps, and relaxed on r²SCAN+rVV10's forces at the k-point (¼, ¼, ¼). Values in r²SCAN, PBEsol and LDA are each relaxed again in that functional, on its own lattice, and HSE06's are single points on the r²SCAN+rVV10 structures. Energies, gaps and charges are taken on four k-points that include Γ, after a search for lower electronic states, which also tries spin in the main method, and in the others if the gap is narrow. A gap is between the last filled and the first empty level there, a defect's included. The smooth cutoff is centred at 570 eV, or 510 eV in HSE06. The cell's edges are free and its angles held. The polar phase's long axis is a, its polar and spacer layers alternate along b, and its polar axis is c. Space groups are those of the pure oxides. The starting state was tested for a plateau by relaxing its atoms further, towards 0.001 eV/Å, and then its cell if they moved, and any fall of over 0.5 meV per formula unit was kept. The reversed states and any minimum on a route weren't tested so. The cations are in one fixed quasi-random arrangement. The moments of Ni start high and parallel, and there is no Hubbard U. The search for lower states seldom changes that order, though opposed moments can lie lower, and by unlike amounts in different structures. Coordinations are Hoppe's effective ones, with their weighted bond lengths. The dopants' and vacancies' sites aren't searched again in the reversed state, so it can differ in energy. Uniform reversal is a climbing elastic band on which the rows of anions along c are held in step, as is the ions' net shift along a and b. The atoms are otherwise free. A barrier is its top over the starting state. That top wasn't tested for a second unstable direction, so a lower way may lie beside it. The polarisation is half the charge that a reversal moves along c, by Berry phases. Those phases, and the images' and the reversed state's energies, are at (¼, ¼, ¼). The steepest slope is the field along c at which the band's own path would run downhill throughout. Nothing is relaxed in a field, so it only estimates the intrinsic coercive field. Real films switch by nuclei and moving walls, at lower fields. The free path holds no atoms, and its barrier depends on the cell's size. It was searched with PET-MAD, on which its way between the saddles rests. The other methods have only the saddle that is highest in the main one.", "known_errors": ["The checks against measurements give mean differences, for r²SCAN+rVV10 unless another method is named. Our marks were set beforehand. A value's is in brackets, and changes between compositions or stresses have to be within 50% of their size, with 80% going the right way.", "The polarisation by the tetragonal route, against spontaneous ones inferred from Y-doped HfO2 films: 12% off on 3 values (mark 20%). This met our marks.", "That polarisation, against √3 times the remanent one of (111) HfO2 films with Ce, Y or Zr: 2.1 times as large on 5 values (mark 20%); the changes are 46% off; 2 of 2 go the right way. This missed our marks. A remanent value counts only the part of a film that is polar and switches.", "The steepest slope of a uniform reversal's energy against its polarisation, on the route where it's least, against the coercive fields along c of (111) HfO2 films with Ce, Y or Zr: 7.7 times as large on 5 values (mark 50%). This missed our marks. Films switch by nuclei and moving walls.", "Barriers have no measured values. Other dopants weren't checked, nor the effects of vacancies or strain.", "VASP's r²SCAN+rVV10 differs by 4% on 22 barriers (of 74 meV per formula unit on average).", "In undoped crystals, on 24 barriers (of 106 meV per formula unit on average), the differences from the RPA are 5% for r²SCAN+rVV10, 7% for r²SCAN, 5% for PBEsol, 9% for LDA and 12% for HSE06.", "The free path is searched twice, the second time harder, and the lower sound one is kept. ", "Our DFT code warns that the Berry phases' mesh is coarse, but 2×2×4 k-points changed 15 polarisations by 0.3% at most.", "Another quasi-random arrangement of the dopants changed 48 uniform barriers by 11% on average, and 37 meV per formula unit at most."], "doubts": ["Some of these results are doubtful; see the notes after them."], "starting_state": {"r²SCAN+rVV10": {"a_b_c_A": [5.209, 5.017, 5.057], "volume_per_cation_site_A3": 33.04, "by_element": {"Ni": {"coordination": 4.9, "bond_A": 2.045, "bader_charge_e": 1.3}, "Hf": {"coordination": 6.6, "bond_A": 2.124, "bader_charge_e": 2.73}, "O": {"coordination": 3.4, "bond_A": 2.119, "bader_charge_e": -1.36}}, "mean_anion_shifts_from_fluorite_A": {"tetragonal_along_a": 0.319, "polar_along_c": 0.247, "antipolar_along_c": 0.264}, "moment_muB": 4.0}, "gap_eV": {"r²SCAN+rVV10": 2.42, "HSE06": 4.51}}, "uniform_reversal": {"by the tetragonal structure": {"motion": "The threefold oxygens go back through their fluorite sites, and the same layers end polar.", "barrier_meV_per_formula_unit": {"r²SCAN+rVV10": 62.4, "r²SCAN": 60.4, "PBEsol": 59.4, "LDA": 60.2, "HSE06": 58.0}, "polarisation_uC_per_cm2": {"r²SCAN+rVV10": 46.1, "r²SCAN": 44.5, "PBEsol": 46.4, "LDA": 48.5}, "steepest_slope_as_a_field_there_and_back_MV_per_cm": {"r²SCAN+rVV10": [25.8, 16.4], "r²SCAN": [25.7, 14.7], "PBEsol": [24.9, 15.3], "LDA": [24.6, 27.4]}, "reversed_state's_energy_meV_per_formula_unit": {"r²SCAN+rVV10": 7.8, "r²SCAN": 6.5, "PBEsol": 6.7, "LDA": 8.4}, "r²SCAN+rVV10": {"tetragonal_minimum": "a distorted one, in which only 31% of the Hf and Zr that could have eight bonds keep them", "anions'_mean_travel_against_the_cations_A": 0.501, "effective_charge_of_an_anion_over_that_travel_e": -1.96, "images": {"charge_switched_uC_per_cm2": [0.0, 5.8, 11.9, 17.9, 27.2, 36.2, 43.4, 48.4, 57.9, 70.3, 77.8, 85.0, 92.2], "energy_meV_per_formula_unit": [0.0, 17.2, 48.6, 62.4, 49.9, 22.6, 10.0, 24.8, 48.8, 59.7, 43.8, 21.7, 7.8], "largest_force_left_eV_per_A": 0.05}}, "top": {"r²SCAN+rVV10": {"a_b_c_A": [5.178, 5.06, 5.059], "volume_per_cation_site_A3": 33.14, "by_element": {"Ni": {"coordination": 4.5, "bond_A": 2.029, "bader_charge_e": 1.3}, "Hf": {"coordination": 6.3, "bond_A": 2.117, "bader_charge_e": 2.73}, "O": {"coordination": 3.2, "bond_A": 2.114, "bader_charge_e": -1.36}}, "mean_anion_shifts_from_fluorite_A": {"tetragonal_along_a": 0.284, "polar_along_c": 0.143, "antipolar_along_c": 0.117}, "moment_muB": 4.0}, "gap_eV": {"r²SCAN+rVV10": 2.25, "HSE06": 4.4}}}, "with the layers changing roles": {"motion": "The spacer layers turn polar as the polar ones turn into spacers. Halfway is the Pbcn structure, or the tetragonal one where the antipolar shift vanishes.", "barrier_meV_per_formula_unit": {"r²SCAN+rVV10": 115.1, "r²SCAN": 86.0, "PBEsol": 109.5, "HSE06": 73.8}, "HSE06_along_the_band": {"about": "The r²SCAN+rVV10 top is image 8, where the start is 0. HSE06 was run on each inner image whose r²SCAN+rVV10 energy over the start is positive and exceeds 80% of HSE06's at that top, and its highest counts as its top. Its own path wasn't relaxed.", "energy_by_image_meV_per_formula_unit": {"3": 60.7, "4": 67.0, "5": 61.3, "6": 54.1, "7": 59.8, "8": 70.0, "9": 73.8, "10": 59.7}}, "another_way": "In r²SCAN+rVV10 this band keeps an antipolar shift halfway, as the Pbcn structure does. A second band to the same state, begun by the tetragonal structure, has a barrier of 69.4 meV per formula unit. So this route's other values aren't for the lowest way to that state.", "polarisation_uC_per_cm2": {"r²SCAN+rVV10": 46.2, "r²SCAN": 44.2, "PBEsol": 46.0, "LDA": 48.2}, "steepest_slope_as_a_field_there_and_back_MV_per_cm": {"r²SCAN+rVV10": [18.9, 16.9], "r²SCAN": [15.9, 13.2], "PBEsol": [17.9, 16.0]}, "reversed_state's_energy_meV_per_formula_unit": {"r²SCAN+rVV10": 35.1, "r²SCAN": 33.1, "PBEsol": 34.6, "LDA": 39.3}, "no_field": "In LDA the band takes another way, or is too irregular for one.", "antipolar_shift_near_halfway_A": {"r²SCAN+rVV10": 0.35, "r²SCAN": 0.36, "PBEsol": 0.35, "LDA": 0.0}, "r²SCAN+rVV10": {"anions'_mean_travel_against_the_cations_A": 0.502, "effective_charge_of_an_anion_over_that_travel_e": -1.96, "images": {"charge_switched_uC_per_cm2": [0.0, 9.1, 20.0, 30.6, 40.6, 48.2, 49.6, 53.2, 57.3, 65.6, 74.8, 84.4, 92.4], "energy_meV_per_formula_unit": [0.0, 14.4, 53.6, 89.7, 108.7, 114.0, 112.4, 113.4, 115.3, 106.3, 79.6, 47.6, 35.1], "largest_force_left_eV_per_A": 0.08}}, "top": {"r²SCAN+rVV10": {"a_b_c_A": [5.519, 4.986, 5.132], "volume_per_cation_site_A3": 35.3, "by_element": {"Ni": {"coordination": 4.9, "bond_A": 2.024, "bader_charge_e": 1.3}, "Hf": {"coordination": 5.7, "bond_A": 2.076, "bader_charge_e": 2.73}, "O": {"coordination": 2.9, "bond_A": 2.076, "bader_charge_e": -1.36}}, "mean_anion_shifts_from_fluorite_A": {"tetragonal_along_a": 0.489, "polar_along_c": -0.067, "antipolar_along_c": 0.329}, "moment_muB": 4.0}, "gap_eV": {"r²SCAN+rVV10": 1.89, "HSE06": 4.21}}}, "across the cation planes": {"motion": "The threefold oxygens go on through a plane of cations, by the Pbcm structure. That moves charge the opposite way to the other two routes.", "barrier_meV_per_formula_unit": {"r²SCAN+rVV10": 177.0, "r²SCAN": 184.5, "PBEsol": 172.9, "LDA": 173.0, "HSE06": 197.8}, "polarisation_uC_per_cm2": {"r²SCAN+rVV10": 69.6, "r²SCAN": 70.3, "PBEsol": 69.4}, "no_polarisation": {"LDA": "The gap falls under 0.15 eV on this route."}, "steepest_slope_as_a_field_there_and_back_MV_per_cm": {"r²SCAN+rVV10": [28.7, 16.4], "r²SCAN": [29.1, 17.2], "PBEsol": [28.3, 16.9]}, "reversed_state's_energy_meV_per_formula_unit": {"r²SCAN+rVV10": 25.9, "r²SCAN": 25.9, "PBEsol": 25.4, "LDA": 26.3}, "r²SCAN+rVV10": {"anions'_mean_travel_against_the_cations_A": 0.741, "effective_charge_of_an_anion_over_that_travel_e": -2.0, "images": {"charge_switched_uC_per_cm2": [0.0, 7.8, 17.3, 29.2, 43.8, 60.6, 82.6, 103.1, 121.2, 133.0, 139.1], "energy_meV_per_formula_unit": [0.0, 17.9, 72.7, 121.9, 163.5, 176.9, 161.5, 120.6, 64.9, 35.1, 25.9], "largest_force_left_eV_per_A": 0.06}}, "top": {"r²SCAN+rVV10": {"a_b_c_A": [5.233, 4.962, 5.018], "volume_per_cation_site_A3": 32.58, "by_element": {"Ni": {"coordination": 5.1, "bond_A": 2.047, "bader_charge_e": 1.3}, "Hf": {"coordination": 6.2, "bond_A": 2.111, "bader_charge_e": 2.71}, "O": {"coordination": 3.2, "bond_A": 2.1, "bader_charge_e": -1.35}}, "mean_anion_shifts_from_fluorite_A": {"tetragonal_along_a": 0.326, "polar_along_c": 0.559, "antipolar_along_c": 0.572}, "moment_muB": 4.0}, "gap_eV": {"r²SCAN+rVV10": 2.13, "HSE06": 4.21}}}}, "easiest_uniform_route": {"r²SCAN+rVV10": "by the tetragonal structure", "r²SCAN": "by the tetragonal structure", "PBEsol": "by the tetragonal structure", "HSE06": "by the tetragonal structure", "note": "r²SCAN+rVV10 counts the second band with the layers changing roles. The other methods have only the first bands."}, "lowest_free_path_found": {"search": "PET-MAD relaxed 14 paths, towards 3 reversed states. The one that was kept, by its r²SCAN+rVV10 top, began as the route by the tetragonal structure, taken as a moving front. It has 3 high summits in PET-MAD, of which r²SCAN+rVV10 refined 1. No path began from the second, lower band with the layers changing roles, which might have led to a lower one.", "barrier_meV_per_formula_unit": {"r²SCAN+rVV10": 43.5, "r²SCAN": 40.4, "PBEsol": 29.1, "HSE06": 34.7}, "r²SCAN+rVV10": {"barrier_eV_per_cell": 1.39, "barrier_over_the_lowest_uniform_one": 0.7, "rows_of_oxygen_at_the_top": {"under a fifth of the way": 0, "on their way": 6, "over four fifths of the way": 2}}, "top": {"r²SCAN+rVV10": {"a_b_c_A": [5.19, 5.058, 5.065], "volume_per_cation_site_A3": 33.24, "by_element": {"Ni": {"coordination": 4.4, "bond_A": 1.992, "bader_charge_e": 1.28}, "Hf": {"coordination": 6.4, "bond_A": 2.122, "bader_charge_e": 2.73}, "O": {"coordination": 3.3, "bond_A": 2.116, "bader_charge_e": -1.36}}, "mean_anion_shifts_from_fluorite_A": {"tetragonal_along_a": 0.275, "polar_along_c": -0.094, "antipolar_along_c": -0.103}, "moment_muB": 4.0}, "gap_eV": {"r²SCAN+rVV10": 1.78, "HSE06": 4.21}}}, "changes": {"from": "HfO2, stress-free", "the barrier to uniform reversal by the tetragonal structure, in meV per formula unit": {"r²SCAN+rVV10": -23.2, "r²SCAN": -24.2, "PBEsol": -20.4, "LDA": -18.7, "HSE06": -22.2, "methods_agree_on_the_sign": "yes"}, "the barrier to uniform reversal with the layers changing roles, in meV per formula unit": {"r²SCAN+rVV10": 22.3, "r²SCAN": 20.5, "PBEsol": 19.2, "HSE06": 21.8, "methods_agree_on_the_sign": "yes among these, but there is no value in LDA"}, "the barrier to uniform reversal across the cation planes, in meV per formula unit": {"r²SCAN+rVV10": 9.3, "r²SCAN": 2.5, "PBEsol": 2.4, "LDA": 6.8, "HSE06": -2.3, "methods_agree_on_the_sign": "no"}, "the barrier on the lowest free path found, in meV per formula unit": {"methods_agree_on_the_sign": "yes among these, but there is no value in LDA", "note": "The two paths lead to different reversed states, by different routes, which the methods can rank differently."}, "the polarisation that reverses by the tetragonal structure, in μC/cm²": {"r²SCAN+rVV10": -7.8, "r²SCAN": -7.7, "PBEsol": -8.0, "LDA": -8.4, "methods_agree_on_the_sign": "yes"}, "the polarisation that reverses across the cation planes, in μC/cm²": {"r²SCAN+rVV10": 1.4, "r²SCAN": 1.0, "PBEsol": 1.7, "methods_agree_on_the_sign": "yes among these, but there is no value in LDA"}}, "r²SCAN+rVV10_structure_at_the_top_by_the_tetragonal_structure": {"cell_A": [[10.357, 0.0, 0.0], [0.0, 10.12, 0.0], [0.0, 0.0, 10.118]], "fractional_positions": {"Ni": "0.0114 0.0306 0.9913; 0.2297 0.4940 0.2749", "Hf": "0.0018 0.0079 0.5133; 0.0088 0.2437 0.2596; 0.9898 0.2430 0.7662; 0.0227 0.5136 0.0094; 0.0124 0.4920 0.5090; 0.9797 0.7341 0.2661; 0.9959 0.7361 0.7350; 0.2576 0.0113 0.2666; 0.2470 0.9935 0.7596; 0.2711 0.2502 0.0112; 0.2609 0.2370 0.5161; 0.2406 0.5062 0.7586; 0.2563 0.7512 0.9998; 0.2459 0.7469 0.4893; 0.5153 0.0053 0.0049; 0.5199 0.0110 0.4928; 0.4889 0.2676 0.2675; 0.4868 0.2445 0.7502; 0.4960 0.5024 0.0184; 0.5072 0.5131 0.5076; 0.4812 0.7429 0.2563; 0.4875 0.7417 0.7529; 0.7656 0.0068 0.2490; 0.7362 0.0109 0.7532; 0.7544 0.2536 0.0008; 0.7557 0.2526 0.5010; 0.7548 0.4821 0.2472; 0.7443 0.5091 0.7591; 0.7341 0.7360 0.0230; 0.7489 0.7525 0.5070", "O": "0.1711 0.1536 0.1616; 0.1187 0.1211 0.4013; 0.1366 0.1307 0.6522; 0.1121 0.1677 0.9059; 0.0801 0.4125 0.1737; 0.1572 0.3753 0.4243; 0.0756 0.4012 0.6815; 0.1849 0.4153 0.9360; 0.1071 0.6909 0.1154; 0.0995 0.6195 0.3793; 0.1421 0.6307 0.6222; 0.1094 0.6377 0.8681; 0.1444 0.8688 0.3578; 0.0953 0.8819 0.6366; 0.1366 0.8993 0.9063; 0.4182 0.1293 0.1307; 0.3700 0.1229 0.3802; 0.3914 0.1010 0.6283; 0.3570 0.1125 0.8811; 0.3512 0.3781 0.1689; 0.4145 0.3510 0.4387; 0.3185 0.3376 0.6838; 0.4271 0.3490 0.9163; 0.3798 0.6334 0.1283; 0.3532 0.6124 0.3883; 0.3914 0.5990 0.6449; 0.3565 0.6157 0.8863; 0.3269 0.8781 0.1413; 0.3986 0.8720 0.3985; 0.3294 0.8406 0.6568; 0.4089 0.8664 0.8955; 0.6713 0.1055 0.1128; 0.6185 0.1431 0.3720; 0.6371 0.1378 0.6249; 0.6073 0.1372 0.8763; 0.6055 0.3662 0.1377; 0.6509 0.3973 0.3969; 0.5823 0.3943 0.6569; 0.6682 0.4017 0.9042; 0.6285 0.6141 0.1517; 0.5948 0.6600 0.4022; 0.6422 0.6377 0.6438; 0.5973 0.6395 0.8982; 0.5882 0.8655 0.1394; 0.6672 0.9021 0.3988; 0.5881 0.8888 0.6462; 0.6808 0.8935 0.9066; 0.9325 0.0882 0.1529; 0.8646 0.1204 0.3878; 0.8866 0.1174 0.6353; 0.8594 0.1142 0.8862; 0.8426 0.3246 0.1656; 0.9024 0.3664 0.4026; 0.8308 0.3589 0.6593; 0.9157 0.3724 0.9126; 0.8739 0.5957 0.1214; 0.8413 0.6235 0.3690; 0.8902 0.6162 0.6173; 0.8545 0.6552 0.8713; 0.8467 0.8458 0.1562; 0.9090 0.8561 0.4227; 0.8426 0.8604 0.6798"}}, "notes_on_the_results": {"doubts": ["In LDA the band with the layers changing roles settled on another way than in r²SCAN+rVV10, so its top (65.7 meV per formula unit) isn't counted as this route's barrier.", "In LDA no saddle was found near the free path's top, so it has no value there.", "The search for electronic states lowered the free path's top by 0.20 eV a cell in PBEsol. The lower energy is used, but the atoms weren't relaxed again in that state.", "In the free path's top our DFT code warned of lost_moment.", "The cell's net moment differs between the free path's top and the polar phase, at 2 against 4 μB in PBEsol, so the energy between them includes a change of spins."]}, "run_times": ["tighter r²SCAN+rVV10 relaxations of the phases in our DFT code, 15 runs (94 atoms): 165 to 452 s each on 8 vCPUs (Intel Xeon).", "one route's r²SCAN+rVV10 relaxations and elastic bands in our DFT code, with starts and steps from PET-MAD, 3 runs (94 atoms): 2,898 to 5,721 s each on 4 vCPUs (AMD EPYC).", "one route's r²SCAN+rVV10 relaxations and elastic bands in our DFT code, with starts and steps from PET-MAD, 2 runs (94 atoms): 5,696 to 6,275 s each on 8 vCPUs (AMD EPYC, Intel Xeon).", "a search for paths with PET-MAD, and its r²SCAN+rVV10 saddles in our DFT code (94 atoms): 2,514 s on 8 vCPUs (AMD EPYC).", "a search for paths with PET-MAD, and its r²SCAN+rVV10 saddles in our DFT code (94 atoms): 2,916 s on 16 vCPUs (AMD EPYC).", "r²SCAN+rVV10 single points in our DFT code, with a search for lower electronic states and Bader charges (94 atoms): 1,970 s on 16 vCPUs (AMD EPYC).", "the phases, bands and saddle relaxed again in r²SCAN, in our DFT code, with steps from PET-MAD (94 atoms): 7,222 s on 8 vCPUs (AMD EPYC).", "tighter r²SCAN relaxations of the phases in our DFT code (94 atoms): 2,558 s on 8 vCPUs (Intel Xeon).", "r²SCAN single points in our DFT code, with a search for lower electronic states (94 atoms): 1,503 s on 16 vCPUs (AMD EPYC).", "the phases, bands and saddle relaxed again in PBEsol, in our DFT code, with steps from PET-MAD (94 atoms): 4,824 s on 8 vCPUs (AMD EPYC).", "tighter PBEsol relaxations of the phases in our DFT code (94 atoms): 644 s on 8 vCPUs (Intel Xeon).", "PBEsol single points in our DFT code, with a search for lower electronic states (94 atoms): 1,265 s on 16 vCPUs (Intel Xeon).", "the phases, bands and saddle relaxed again in LDA, in our DFT code, with steps from PET-MAD (94 atoms): 10,596 s on 8 vCPUs (AMD EPYC).", "tighter LDA relaxations of the phases in our DFT code (94 atoms): 525 s on 8 vCPUs (Intel Xeon).", "LDA single points in our DFT code, with a search for lower electronic states (94 atoms): 758 s on 16 vCPUs (AMD EPYC).", "HSE06 single points in our DFT code, with a search for lower electronic states (94 atoms): 242 s on one H200.", "r²SCAN+rVV10 single points in our DFT code, with a search for lower electronic states and Berry phases (94 atoms): 5,712 s on 8 vCPUs (AMD EPYC).", "r²SCAN single points in our DFT code, with a search for lower electronic states and Berry phases (94 atoms): 4,485 s on 16 vCPUs (AMD EPYC).", "PBEsol single points in our DFT code, with a search for lower electronic states and Berry phases (94 atoms): 2,219 s on 16 vCPUs (AMD EPYC).", "LDA single points in our DFT code, with a search for lower electronic states and Berry phases (94 atoms): 2,817 s on 16 vCPUs (Intel Xeon).", "r²SCAN+rVV10 single points in our DFT code, with a search for lower electronic states, 2 runs (94 atoms): 584 to 649 s each on 8 vCPUs (AMD EPYC).", "r²SCAN+rVV10 single points in our DFT code, with a search for lower electronic states (94 atoms): 481 s on 16 vCPUs (Intel Xeon).", "HSE06 single points in our DFT code, with a search for lower electronic states (94 atoms): 214 s on one H100."]}